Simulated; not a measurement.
{"formula": "Ag8BSe6", "space_group": "Pmn2_1", "property": "electric field gradients and quadrupole couplings", "method": {"name": "r²SCAN", "program": "dft", "known_error": "In our tests on 74 crystals, 83 quadrupole couplings of various elements lay typically 10% from the measured ones, and within 25% four times in five, though small ones can be far off."}, "notes": ["The gradients are for atoms at rest. Vzz is the tensor's principal value of largest size. A coupling is the size of eQVzz/h, for the isotope's tabulated quadrupole moment Q (Stone, IAEA, INDC(NDS)-0833, 2021). A site's number counts its element's sites in the structure's order."], "caution": "Some of these results are doubtful; see the notes after them.", "structure": {"cell": {"a": 7.765, "b": 7.625, "c": 10.59}, "sites": [["Ag", "2a", 0, 0.138, 0], ["Ag", "2a", 0, 0.2236, 0.4513], ["Ag", "4b", 0.1969, 0.5932, 0.8315], ["Ag", "4b", 0.1992, 0.6432, 0.127], ["Ag", "4b", 0.2028, 0.0351, 0.2336], ["B", "2a", 0, 0.7473, 0.4863], ["Se", "2a", 0, 0.3179, 0.2124], ["Se", "2a", 0, 0.5241, 0.6006], ["Se", "2a", 0, 0.797, 0.9665], ["Se", "2a", 0, 0.9624, 0.6044], ["Se", "4b", 0.2207, 0.7496, 0.3762]], "relaxed_in": "r²SCAN", "starting_structure": "a guess, made by putting other elements into another crystal's structure, and relaxing or resizing it with learned potentials"}, "values": {"sites": {"Ag1": {"Vzz_1e21_V_per_m2": 1.79, "asymmetry": 0.1}, "Ag2": {"Vzz_1e21_V_per_m2": -9.84, "asymmetry": 0.95}, "Ag3": {"Vzz_1e21_V_per_m2": -5.51, "asymmetry": 0.62}, "Ag4": {"Vzz_1e21_V_per_m2": 8.63, "asymmetry": 0.76}, "Ag5": {"Vzz_1e21_V_per_m2": 9.69, "asymmetry": 0.11}, "B": {"Vzz_1e21_V_per_m2": 0.21, "asymmetry": 0.86, "Vzz_axis": "towards a neighbouring Se", "isotope": "11B", "quadrupole_coupling_size_MHz": 0.209, "highest_NQR_line_MHz": 0.117}, "Se1": {"Vzz_1e21_V_per_m2": 4.56, "asymmetry": 0.23}, "Se2": {"Vzz_1e21_V_per_m2": 12.8, "asymmetry": 0.06}, "Se3": {"Vzz_1e21_V_per_m2": -3.82, "asymmetry": 0.86}, "Se4": {"Vzz_1e21_V_per_m2": 16.5, "asymmetry": 0.21}, "Se5": {"Vzz_1e21_V_per_m2": 16.2, "asymmetry": 0.31}}}, "ground_state": {"method": "r²SCAN", "program": "dft", "energy_above_hull_meV_per_atom": 0, "magnetic_order": "none"}, "notes_on_the_results": {"notes": ["By Löwdin's projections, B's p orbital along the axis of Vzz holds 0.76 electrons, and the two across it 0.78 each on average. These counts move charge from anions to cations, so they compare only between sites with like neighbours, and to about 0.03 electron. In our tests an imbalance of under 0.2 electron followed the gradient poorly.", "At Ag1, Ag2, Ag3, Ag4, Ag5, Se1, Se2, Se3, Se4 and Se5, a coarser mesh of k-points may change the gradient by up to a quarter, or by 0.04 × 10²¹ V/m² where it is small.", "Where the asymmetry is near 1, Vzz's sign and axis say little.", "The remaining notes are on the crystal's structure and ground state.", "The ground state's Fermi level lies about 0.3 eV below a gap of about 0.4 eV, with 2 holes between them for every 30 atoms."]}, "run_times": {"this_property": ["r²SCAN single point with electric field gradients, 2 runs (30 atoms): 56 s (96 k-points) and 85 s (180 k-points) on 16 vCPUs (AMD EPYC).", "r²SCAN single point (30 atoms, 150 k-points): 1.7 min on 16 vCPUs (AMD EPYC).", "Together these used 65 vCPU-minutes."]}}